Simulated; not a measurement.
{"case": "C in place of N at the interface of TiN(111) on GaN(10-10)", "method": "The results below are calculated by density functional theory, and not measured. Each follows the name of its functional. The learned potential PET-MAD relaxed 93 starting structures. From its lowest and displacements of the best, r²SCAN in our DFT code (PAW, 500 eV, Gaussian smearing of 0.1 eV) relaxed 15 to 0.02 eV/Å on a shifted 4×4 k-mesh, and gave the listed sites' values on 8×8. The slab has a dipole correction. Its two ends are held, at the distance that PET-MAD's relaxation or else the clean cell gave, unless r²SCAN's stress across it was over 0.3 GPa and so reset that. HSE06, also in our DFT code, ran on the whole cell at r²SCAN's structures. Its value is its difference from r²SCAN on 5×5, added to r²SCAN's. Taking that on 4×4 instead moves the energies and shifts that are given by up to 0.01 eV. For 4 of HSE06's sites our DFT code warned that a state with a gap or unpaired electrons might lie lower, which wasn't pursued. Band edges are the bulk crystal's in the same functional, placed in the cell by the potential at its atoms. For the lower density, only each region's lowest site, and any undistorted rival of a distorted one, were relaxed again by r²SCAN in a wider cell, with spin where they had it and values on 3×3. The meshes leave a change of under about 0.03 eV between the densities unresolved. A site has spin only where a moment is given. Nothing has spin–orbit coupling.", "check_against_measurements": "Too few measurements were found to check this method on compounds: r²SCAN missed 5 measured shifts of the barrier, all but one by hydrogen at an unknown density, by 0.06 eV (root mean square), against 0.14 eV for guessing no change. At contacts on Si and Ge the same method failed its checks of both segregation energies and shifts. No measurement tested a segregation or partition energy at a contact on a compound, which site is lowest, the barriers themselves, or any value in HSE06 or at the lower density.", "numerical_checks": "In 24 cases at contacts, r²SCAN single points in VASP came within 0.08 eV of our DFT code's for one segregation energy each and any shift, and a finer k-mesh moved those by up to 0.04 eV. A longer search found no lower site for that energy but for a form of Se in Si that only a dense sheet can take. A slab thinner by a fifth moved four dopants' energies at one contact by up to 0.07 eV from the semiconductor's interior and 0.13 eV from the metal's.", "limits": "This is one ordered interface at 0 K, with one dopant atom in each cell. It has no steps, dislocations, vacancies, clusters or second phases, which can dominate a real sample, and nothing tests whether so much of the dopant would dissolve.", "interface": "Calculated figures here are r²SCAN's, unless another method is named. TiN (rock salt, space group Fm-3m, with a = 4.23 Å before straining) is laid with its (111) face on GaN(10-10), and its [−1 −1 2] direction along the semiconductor's [0 0 0 1]. The semiconductor has r²SCAN's own lattice, and the contact is strained to fit it, by +0.0% along that direction and +6.4% across it. That leaves it under a mean tension of 10.9 GPa, which a relaxed film lacks. That stress lowers a dopant's energy inside the contact by about 0.34 eV for each 5 Å³ that it adds, and does the opposite for one that shrinks the crystal. This orientation was picked because it fits a small cell, and needn't be the one in which a real film grows. The GaN ends in a plane of 2 Ga and 2 N. The next plane has 4 N and 2 Ti, and the one over it 2 Ti. At the interface, 2 Ti lie off the contact's own sites, and are counted with it. The bonds from the semiconductor to the contact, up to 1.2 times the sum of the covalent radii, are 2 Ga–N of 1.97 Å and 2 N–Ti of 1.97 Å. The slab has 23 Å of the semiconductor under 17 Å of the contact. The contact's far face is held on the strained crystal's sites, and is bare. Hydrogen closes every bond of the semiconductor's far face. The learned potential PET-MAD searched over where the contact begins and how the two lie, and r²SCAN relaxed 2 of its lowest structures. The lowest of those was taken, with chemical potentials in the middle of their range. Short anneals with that potential then found no lower arrangement of the same atoms. The search may have missed a lower structure, and kept only abrupt ones, so any mixing or further reaction of the two crystals is left out. The structure wasn't compared with a measured one.", "definitions": "The segregation energy is that of the cell with C on the lowest site found at the interface, less that with it on the lowest found in one side's interior, both in place of N. It is negative where the dopant prefers the interface, which reaches from about 4.0 Å under the boundary to 4.1 Å over it. The boundary is the height at which GaN, below, meets TiN. The energies in sites count from that lowest site at the interface. Every cell is neutral and has one dopant, so in an interior too the dopants form a sheet. Its carriers can pass to the other side, 1 to 2 nm away, so that reference isn't a bulk crystal's at a set Fermi level. The shift is the doped cell's barrier for electrons less the clean cell's, from the electrostatic potential at the deep atoms of each side, so that it includes any band bending in the first 1 to 2 nm. The barrier for holes changes by as much the other way. A barrier lies between the Fermi level and a band edge of bulk GaN, and is negative where the Fermi level is in that band. It wasn't tried in place of Ga or Ti or as an interstitial, where it may lie lower.", "warnings": ["In r²SCAN the fit leaves TiN under a mean tension of 10.9 GPa, which can move a misfitting dopant's energy there by tenths of an eV from a relaxed film's.", "Inside GaN the dopant trades some charge with TiN, which lowers that reference by an amount that depends on its depth and density.", "Some of these results are doubtful; see the notes after them."], "dopant_density_in_1e14_per_cm2": 3.03, "segregation_energy_eV": {"from the interior of GaN": {"r2SCAN": -1.32, "HSE06": -1.82}, "from the interior of TiN": {"r2SCAN": 0.66, "HSE06": 0.72}}, "electron_barrier_shift_eV": {"r2SCAN": 0.19, "HSE06": 0.22}, "lowest_site_at_the_interface": {"relaxed_in": "r2SCAN", "place": "the third atomic layer of TiN", "sort": "in place of N", "height_over_the_boundary_A": 3.4, "neighbours": "5 Ti at 2.08 to 2.19 Å", "replaces_atom": 84}, "partition_energy_eV": {"inside TiN less inside GaN": {"r2SCAN": -1.98, "HSE06": -2.54}}, "barriers_eV": {"r2SCAN": {"clean": {"for electrons": 0.66, "for holes": 1.69}, "doped": {"for electrons": 0.85, "for holes": 1.5}}, "HSE06": {"clean": {"for electrons": 0.93, "for holes": 2.27}, "doped": {"for electrons": 1.15, "for holes": 2.05}}}, "at_a_lower_density_in_r2SCAN": {"dopant_density_in_1e14_per_cm2": 0.76, "segregation_energy_eV": {"from the interior of GaN": -1.05, "from the interior of TiN": 0.58}, "electron_barrier_shift_eV": 0.03, "neighbours_at_the_interface": "5 Ti at 2.11 to 2.15 Å"}, "sites": [{"relaxed_in": "r2SCAN", "place": "the interior of GaN", "sort": "in place of N", "height_over_the_boundary_A": -12.9, "neighbours": "4 Ga at 1.95 to 1.96 Å", "replaces_atom": 38, "counts_as_the_interface": false, "energy_eV": {"r2SCAN": 1.32, "HSE06": 1.82}, "raises_the_upper_ends_levels_against_the_lowers_by_eV": {"r2SCAN": -1.61}}, {"relaxed_in": "r2SCAN", "place": "the sixth atomic layer of GaN", "sort": "in place of N", "height_over_the_boundary_A": -7.4, "neighbours": "4 Ga at 1.94 to 1.95 Å", "replaces_atom": 46, "counts_as_the_interface": false, "energy_eV": {"r2SCAN": 1.16}, "raises_the_upper_ends_levels_against_the_lowers_by_eV": {"r2SCAN": -1.59}}, {"relaxed_in": "r2SCAN", "place": "the third atomic layer of GaN", "sort": "in place of N", "height_over_the_boundary_A": -3.7, "neighbours": "4 Ga at 1.90 to 1.95 Å", "replaces_atom": 62, "counts_as_the_interface": true, "energy_eV": {"r2SCAN": 0.87, "HSE06": 1.11}, "electron_barrier_shift_eV": {"r2SCAN": 1.41, "HSE06": 1.84}}, {"relaxed_in": "r2SCAN", "place": "the second atomic layer of GaN", "sort": "in place of N", "height_over_the_boundary_A": -1.8, "neighbours": "4 Ga at 1.90 to 1.98 Å", "replaces_atom": 64, "counts_as_the_interface": true, "energy_eV": {"r2SCAN": 0.22}, "electron_barrier_shift_eV": {"r2SCAN": 1.04}}, {"relaxed_in": "r2SCAN", "place": "the first atomic layer of GaN", "sort": "in place of N", "height_over_the_boundary_A": -1.0, "neighbours": "1 Ti at 1.93 Å and 3 Ga at 1.93 to 1.96 Å", "replaces_atom": 66, "counts_as_the_interface": true, "energy_eV": {"r2SCAN": 0.59}, "electron_barrier_shift_eV": {"r2SCAN": 0.57}}, {"relaxed_in": "r2SCAN", "place": "the first atomic layer of TiN", "sort": "in place of N", "height_over_the_boundary_A": 1.0, "neighbours": "1 Ga at 2.00 Å and 3 Ti at 2.01 to 2.02 Å", "replaces_atom": 77, "counts_as_the_interface": true, "energy_eV": {"r2SCAN": 0.39}, "electron_barrier_shift_eV": {"r2SCAN": -0.06}}, {"relaxed_in": "r2SCAN", "place": "the third atomic layer of TiN", "sort": "in place of N", "height_over_the_boundary_A": 3.4, "neighbours": "5 Ti at 2.08 to 2.19 Å", "replaces_atom": 84, "counts_as_the_interface": true, "energy_eV": {"r2SCAN": 0.0, "HSE06": 0.0}, "electron_barrier_shift_eV": {"r2SCAN": 0.19, "HSE06": 0.22}}, {"relaxed_in": "r2SCAN", "place": "the third atomic layer of TiN", "sort": "in place of N", "height_over_the_boundary_A": 3.5, "neighbours": "4 Ti at 2.03 to 2.11 Å", "replaces_atom": 79, "counts_as_the_interface": true, "energy_eV": {"r2SCAN": 0.44}, "electron_barrier_shift_eV": {"r2SCAN": 0.15}}, {"relaxed_in": "r2SCAN", "place": "the interior of TiN", "sort": "in place of N", "height_over_the_boundary_A": 8.2, "neighbours": "6 Ti at 2.10 to 2.15 Å", "replaces_atom": 98, "counts_as_the_interface": false, "energy_eV": {"r2SCAN": -0.66, "HSE06": -0.72}}], "change_in_an_electrons_potential_energy": {"about": "In r²SCAN, with the dopant on that lowest site: the median over the other atoms in slices of 4 Å, against the deep atoms of GaN.", "height_over_the_boundary_A": [-24, -22, -18, -14, -10, -6, -2, 2, 6, 10, 14, 17], "eV": [0.0, 0.0, 0.0, 0.0, 0.0, 0.0, 0.0, -0.08, -0.12, -0.19, -0.19, -0.19]}, "structures": {"about": "Cartesian positions in Å, both relaxed in r²SCAN. The doped one has the lowest site at the interface, and began from PET-MAD's relaxed structure. Atoms count from 1.", "cell": [[3.1829, 5.1839, 0.0], [-3.1829, 5.1839, 0.0], [0.0, 0.0, 56.4434]], "boundary_z": 32.0, "held_atoms": [1, 2, 3, 4, 17, 18, 19, 20, 33, 34, 35, 36, 114, 115, 121, 122, 128, 129, 135, 136], "clean": ["Ga -0.014 0.068 7.989", "N -0.014 8.463 8.123", "Ga 1.577 2.587 9.001", "N -1.606 5.836 8.976", "Ga -1.606 5.200 10.806", "N -1.606 3.245 10.819", "Ga -0.015 7.787 11.741", "N -0.015 5.835 11.733", "Ga -0.015 5.197 13.570", "N -0.015 3.243 13.575", "Ga 1.576 7.787 14.494", "N 1.576 5.834 14.491", "Ga 1.576 5.195 16.328", "N 1.576 3.242 16.331", "Ga -0.016 2.602 17.249", "N -0.016 0.650 17.247", "Ga -0.014 5.252 7.989", "N -0.014 3.280 8.123", "Ga 1.577 7.771 9.001", "N 1.577 5.836 8.976", "Ga 1.577 5.200 10.806", "N 1.577 3.245 10.819", "Ga -0.015 2.603 11.741", "N -0.015 0.651 11.733", "Ga 3.168 5.197 13.570", "N -0.015 8.427 13.575", "Ga 1.576 2.603 14.494", "N -1.607 5.834 14.491", "Ga -1.607 5.195 16.328", "N -1.607 3.242 16.331", "Ga -0.016 7.786 17.249", "N -0.016 5.833 17.247", "H -0.014 0.525 6.500", "H -0.014 8.107 7.168", "H -0.014 5.709 6.500", "H -0.014 2.923 7.168", "Ga 3.167 5.194 19.084", "N -0.016 8.425 19.087", "Ga 1.575 2.602 20.006", "N -1.608 5.833 20.002", "Ga -1.608 5.193 21.838", "N -1.608 3.240 21.845", "Ga -0.017 7.784 22.765", "N -0.016 5.832 22.755", "Ga -0.017 5.192 24.590", "N -0.017 3.239 24.606", "Ga -0.016 5.194 19.084", "N -0.016 3.241 19.087", "Ga 1.575 7.785 20.006", "N 1.575 5.833 20.002", "Ga 1.575 5.193 21.838", "N 1.575 3.240 21.845", "Ga -0.017 2.601 22.765", "N -0.016 0.648 22.755", "Ga 3.166 5.192 24.590", "N -0.017 8.423 24.606", "Ga 1.575 7.783 25.526", "N 1.575 5.831 25.502", "Ga 1.575 5.193 27.336", "N 1.575 3.238 27.373", "Ga -0.017 2.594 28.292", "N -0.017 0.647 28.238", "Ga 3.166 5.195 30.075", "N -0.017 8.440 30.151", "Ga 1.574 2.639 31.064", "N -1.608 5.859 30.902", "Ga 1.575 2.599 25.526", "N -1.608 5.831 25.502", "Ga -1.608 5.193 27.336", "N -1.608 3.238 27.373", "Ga -0.017 7.778 28.292", "N -0.017 5.831 28.238", "Ga -0.017 5.195 30.075", "N -0.017 3.256 30.151", "Ga -1.609 2.639 31.064", "N 1.574 5.859 30.902", "N 1.574 7.679 33.033", "Ti -1.609 5.760 32.867", "N -0.018 6.796 35.579", "Ti -0.018 10.165 36.540", "N -1.610 5.834 37.813", "N -0.018 10.044 33.175", "Ti -0.018 3.217 34.173", "N 1.573 4.025 35.467", "Ti 1.574 7.513 36.571", "N -0.018 3.285 37.835", "N -0.017 4.859 33.174", "Ti -0.018 8.400 34.173", "N -1.609 4.024 35.467", "Ti -1.610 7.513 36.571", "N -0.018 8.469 37.835", "N -1.609 7.678 33.034", "Ti 1.574 5.761 32.866", "N -0.018 1.612 35.579", "Ti -0.018 4.982 36.540", "N 1.573 5.834 37.813", "Ti 1.573 4.141 39.027", "N -0.018 10.174 40.216", "Ti -0.018 3.261 41.415", "Ti -0.019 6.722 39.020", "N 1.573 7.580 40.214", "Ti -1.610 5.847 41.405", "Ti -0.018 1.538 39.020", "N -1.610 7.580 40.214", "Ti 1.573 5.847 41.405", "Ti -1.610 4.141 39.027", "N -0.019 4.991 40.216", "Ti -0.019 8.445 41.415", "N 1.573 4.122 42.607", "Ti 1.573 7.578 43.804", "N -0.019 3.252 45.011", "Ti -0.019 6.705 46.219", "N 1.572 7.578 47.360", "Ti -1.611 5.889 48.745", "N -0.019 6.749 49.943", "N -0.019 6.713 42.604", "Ti -0.019 10.167 43.797", "N -1.610 5.844 45.010", "Ti 1.572 4.111 46.214", "N -0.019 10.171 47.360", "Ti -0.020 3.297 48.745", "N 1.572 4.157 49.943", "N -0.019 1.529 42.604", "Ti -0.019 4.983 43.798", "N 1.573 5.844 45.010", "Ti -1.611 4.111 46.214", "N -0.019 4.987 47.360", "Ti -0.020 8.481 48.745", "N -1.611 4.157 49.943", "N -1.610 4.122 42.607", "Ti -1.610 7.578 43.804", "N -0.019 8.436 45.011", "Ti -0.019 1.521 46.219", "N -1.610 7.578 47.360", "Ti 1.572 5.889 48.745", "N -0.019 1.565 49.943"], "doped": ["Ga -0.014 0.068 7.991", "N -0.014 8.463 8.125", "Ga 1.577 2.587 9.003", "N -1.606 5.836 8.977", "Ga -1.605 5.197 10.806", "N -1.605 3.242 10.820", "Ga -0.013 7.782 11.741", "N -0.013 5.830 11.734", "Ga -0.013 5.189 13.570", "N -0.013 3.236 13.575", "Ga 1.579 7.778 14.493", "N 1.579 5.825 14.491", "Ga 1.579 5.183 16.327", "N 1.579 3.230 16.330", "Ga -0.013 2.589 17.248", "N -0.013 0.636 17.246", "Ga -0.014 5.252 7.991", "N -0.014 3.280 8.125", "Ga 1.577 7.771 9.003", "N 1.577 5.836 8.977", "Ga 1.578 5.197 10.806", "N 1.578 3.242 10.820", "Ga -0.013 2.598 11.741", "N -0.013 0.646 11.734", "Ga 3.170 5.189 13.570", "N -0.013 8.420 13.575", "Ga 1.579 2.594 14.493", "N -1.604 5.825 14.491", "Ga -1.604 5.183 16.327", "N -1.604 3.230 16.330", "Ga -0.013 7.773 17.248", "N -0.013 5.820 17.246", "H -0.014 0.525 6.502", "H -0.014 8.107 7.170", "H -0.014 5.709 6.502", "H -0.014 2.923 7.170", "Ga 3.170 5.178 19.082", "N -0.013 8.409 19.086", "Ga 1.579 2.584 20.004", "N -1.604 5.815 20.000", "Ga -1.604 5.173 21.835", "N -1.604 3.220 21.843", "Ga -0.013 7.763 22.761", "N -0.013 5.810 22.752", "Ga -0.013 5.168 24.586", "N -0.012 3.214 24.603", "Ga -0.012 5.178 19.082", "N -0.013 3.225 19.086", "Ga 1.579 7.768 20.004", "N 1.579 5.815 20.000", "Ga 1.579 5.173 21.836", "N 1.579 3.220 21.843", "Ga -0.012 2.579 22.761", "N -0.012 0.626 22.752", "Ga 3.171 5.168 24.586", "N -0.013 8.398 24.603", "Ga 1.579 7.757 25.521", "N 1.579 5.805 25.497", "Ga 1.579 5.163 27.328", "N 1.579 3.208 27.372", "Ga -0.017 2.564 28.286", "N -0.017 0.617 28.232", "Ga 3.165 5.164 30.070", "N 0.001 8.409 30.146", "Ga 1.578 2.626 31.029", "N -1.605 5.855 30.860", "Ga 1.579 2.573 25.523", "N -1.604 5.805 25.500", "Ga -1.604 5.167 27.334", "N -1.604 3.212 27.366", "Ga -0.008 7.748 28.286", "N -0.008 5.801 28.232", "Ga -0.008 5.164 30.070", "N -0.027 3.225 30.146", "Ga -1.605 2.580 31.078", "N 1.578 5.805 30.924", "N 1.576 7.593 33.047", "Ti -1.606 5.741 32.805", "N -0.009 6.793 35.586", "Ti -0.016 10.169 36.517", "N -1.608 5.851 37.825", "N 0.029 9.980 33.093", "Ti 0.021 3.194 34.131", "C 1.575 4.068 35.397", "Ti 1.576 7.518 36.536", "N -0.017 3.293 37.842", "N -0.057 4.796 33.091", "Ti -0.049 8.376 34.126", "N -1.606 4.032 35.493", "Ti -1.605 7.534 36.560", "N -0.016 8.476 37.841", "N -1.605 7.665 33.010", "Ti 1.577 5.685 32.920", "N -0.021 1.609 35.586", "Ti -0.014 4.984 36.518", "N 1.576 5.845 37.816", "Ti 1.575 4.147 39.040", "N -0.016 10.184 40.216", "Ti -0.017 3.271 41.414", "Ti -0.016 6.728 39.024", "N 1.575 7.592 40.219", "Ti -1.608 5.858 41.406", "Ti -0.017 1.544 39.023", "N -1.608 7.591 40.217", "Ti 1.575 5.859 41.410", "Ti -1.608 4.144 39.023", "N -0.017 5.001 40.216", "Ti -0.017 8.454 41.414", "N 1.574 4.129 42.609", "Ti 1.574 7.586 43.804", "N -0.018 3.257 45.011", "Ti -0.017 6.706 46.217", "N 1.573 7.582 47.362", "Ti -1.611 5.889 48.745", "N -0.019 6.749 49.943", "N -0.018 6.720 42.606", "Ti -0.018 10.175 43.801", "N -1.609 5.849 45.012", "Ti 1.573 4.114 46.217", "N -0.018 10.174 47.361", "Ti -0.020 3.297 48.745", "N 1.572 4.157 49.943", "N -0.017 1.537 42.607", "Ti -0.017 4.991 43.801", "N 1.574 5.849 45.013", "Ti -1.610 4.115 46.216", "N -0.019 4.990 47.361", "Ti -0.020 8.481 48.745", "N -1.611 4.157 49.943", "N -1.609 4.130 42.609", "Ti -1.609 7.586 43.804", "N -0.018 8.441 45.011", "Ti -0.019 1.522 46.216", "N -1.610 7.582 47.362", "Ti 1.572 5.889 48.745", "N -0.019 1.565 49.943"]}, "notes_on_the_results": {"warnings": ["In r²SCAN a site about halfway to the interior of GaN differs from the like site there by −0.16 eV, so that reference depends on its depth or its neighbours.", "In r²SCAN the segregation energy from GaN changes by +0.27 eV at the lower density, so the main value isn't a lone dopant's.", "In r²SCAN C lies lower inside TiN than on any site that was found at the interface."]}, "run_times": ["r²SCAN relaxation in our DFT code, 19 runs (136 atoms): 156 to 1,053 s each on 16 vCPUs (AMD EPYC).", "search of the dopant's sites with the learned potential PET-MAD (136 atoms): 166 s on 16 vCPUs (Intel Xeon).", "r²SCAN single point in our DFT code, 23 runs (136 atoms): 123 to 689 s each on 16 vCPUs (AMD EPYC).", "HSE06 single point in our DFT code, 5 runs (136 atoms): 468 to 711 s each on 60 vCPUs (AMD EPYC, Intel Xeon).", "HSE06 single point in our DFT code, 5 runs (136 atoms): 355 to 505 s each on 32 vCPUs (AMD EPYC).", "r²SCAN relaxation in our DFT code, 4 runs (544 atoms): 427 to 2,261 s each on 32 vCPUs (AMD EPYC).", "r²SCAN single point in our DFT code, 4 runs (544 atoms): 574 to 1,084 s each on 60 vCPUs (AMD EPYC, Intel Xeon).", "r²SCAN band edges of a bulk crystal in our DFT code, 2 runs (4 atoms): 7 to 9 s each on 16 vCPUs (AMD EPYC).", "HSE06 band edges of a bulk crystal in our DFT code (4 atoms): 11 s on 16 vCPUs (AMD EPYC)."]}